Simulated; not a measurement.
{"formula": "Ga2O3", "space_group": "Pna2_1", "property": "spin–orbit splittings at the band edges", "method": {"name": "r²SCAN with spin–orbit coupling", "program": "dft", "known_error": "In our tests on 11 semiconductors with no atom heavier than tellurium, r²SCAN's split-off energies were typically 5% under the measured ones (in Carrier and Wei, arXiv:cond-mat/0403409), while its gaps are usually too narrow, and its spin splittings have had only one test against measurement (Sakano et al., arXiv:1205.3005)."}, "notes": ["The bands, and so the gap, were made self-consistent with spin–orbit coupling, with no atom moved.", "The remaining notes are on the crystal's structure and ground state.", "The gap in r²SCAN is typically 20 to 30% too narrow, by our tests."], "caution": "The crystal's structure or ground state is in some doubt; see the notes after the results.", "structure": {"cell": {"a": 5.043, "b": 8.671, "c": 9.285}, "sites": [["Ga", "4a", 0.1788, 0.0319, 0], ["Ga", "4a", 0.1785, 0.3483, 0.2023], ["Ga", "4a", 0.1875, 0.6617, 0.013], ["Ga", "4a", 0.1922, 0.3493, 0.7907], ["O", "4a", 0.021, 0.1675, 0.1422], ["O", "4a", 0.0221, 0.4881, 0.637], ["O", "4a", 0.0272, 0.8247, 0.1306], ["O", "4a", 0.1509, 0.0019, 0.4075], ["O", "4a", 0.1508, 0.6708, 0.375], ["O", "4a", 0.1536, 0.3409, 0.4018]], "relaxed_in": "r²SCAN", "starting_structure": "a calculated one from the Materials Cloud three-dimensional crystals database, as copied in the data set Massive Atomic Diversity"}, "values": {"r²SCAN_gap_without_the_coupling_eV": 3.16, "r²SCAN_gap_with_the_coupling_eV": 3.16, "valence_top_at": "Γ", "conduction_bottom_at": "Γ", "valence_spin_splitting_meV": 1, "valence_spin_splitting_coefficient_α_eV_Å": "under 0.05", "conduction_spin_splitting_meV": 0, "conduction_spin_splitting_coefficient_α_eV_Å": "under 0.05"}, "measured": ["Measured: band gap 4.9 eV (κ)."], "ground_state": {"method": "r²SCAN", "program": "dft", "energy_above_hull_meV_per_atom": 16, "magnetic_order": "none"}, "notes_on_the_results": {"notes": ["Without the coupling, neither edge is a threefold level that lies clear of the other bands, so no split-off energy is given.", "Spins at the valence edge: the band's two branches lie within 1 meV of each other. Near Γ they have no splitting that is linear in k, or one with a coefficient under 0.05 eV Å. The fit gives about 0.018, which is too small to be resolved here.", "Spins at the conduction edge: the band's two branches lie within 1 meV of each other. Near Γ they have no splitting that is linear in k, or one with a coefficient under 0.05 eV Å.", "The remaining notes are on the crystal's structure and ground state.", "The crystal lies 16 meV per atom above another structure of this formula, a measured one (COD 2004987) in space group C2/m."]}, "run_times": {"this_property": ["r²SCAN+SOC single point with band energies (40 atoms, 24 k-points, with a search for the band edges over many further k-points): 2.6 min on 16 vCPUs (AMD EPYC)."]}}